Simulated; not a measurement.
{"formula": "SrIrPdAl5", "space_group": "Imm2", "property": "relaxed structure and formation energy", "method": {"name": "r²SCAN", "program": "dft", "known_error": "On alloys and other crystals with few anions or none in our tests, it missed measured formation enthalpies by 0.05 eV per atom and volumes by 1.5% on average. Its competing phases and elements may have used any of our builds. Put on one zero, their energies agreed within 0.13 meV per atom in nine of ten, but about one magnetic run in fifty ended in another state."}, "notes": ["A learned potential took the relaxation's first steps, and DFT finished it. No distortion of lower symmetry was looked for, except any that an order of spins or orbitals brings, so the crystal may be unstable against one.", "The values with spin–orbit coupling rest on a further run, with no atom moved. All the others leave it out.", "The hull is built from a list of measured and predicted phases of these elements, in the same method. Most of those were relaxed by a learned potential and then loosely by DFT, which in a few left the potential's cell as it was.", "In our tests the cohesive energies of 22 transition metals missed by 0.4 eV per atom on average, and a compound carries its elements' errors in proportion.", "The states at the Fermi level are averaged over about 0.1 eV.", "A label such as Al1 counts that element's sites, in the structure's order.", "The formation energy is relative to fcc Sr (ferromagnetic in r²SCAN, unlike the real metal; the moments lower that metal by about 8 meV per Sr atom), fcc Ir, fcc Pd (ferromagnetic in r²SCAN, unlike the real metal; the moments lower that metal by about 10 meV per Pd atom) and fcc Al.", "Our list of phases has no other structure of this formula, so none was compared."], "structure": {"cell": {"a": 4.111, "b": 7.317, "c": 10.065}, "sites": [["Sr", "2a", 0, 0, 0], ["Ir", "2b", 0, 0.5, 0.2331], ["Pd", "2b", 0, 0.5, 0.762], ["Al", "2b", 0, 0.5, 0.9979], ["Al", "4d", 0, 0.1854, 0.6613], ["Al", "4d", 0, 0.1923, 0.3422]], "relaxed_in": "r²SCAN", "before_relaxation": {"source": "a calculated one from the Open Quantum Materials Database", "space_group": "Imm2", "cell": {"a": 4.087, "b": 7.365, "c": 10.127}, "sites": [["Sr", "2a", 0, 0, 0], ["Ir", "2b", 0, 0.5, 0.2344], ["Pd", "2b", 0, 0.5, 0.761], ["Al", "2b", 0, 0.5, 0.9977], ["Al", "4d", 0, 0.1868, 0.6579], ["Al", "4d", 0, 0.1938, 0.3462]]}}, "values": {"formation_energy_eV_per_atom": -0.699, "energy_above_hull_meV_per_atom": 27, "cohesive_energy_eV_per_atom": 4.57, "band_gap_eV": 0.0, "states_at_fermi_level_per_eV_per_atom": 0.4, "unenhanced_sommerfeld_coefficient_mJ_per_K2_per_mol_of_atoms": 0.95, "density_g_per_cm3": 5.72, "volume_Å3_per_atom": 18.92, "magnetic_order": "none", "formation_energy_with_spin_orbit_eV_per_atom": -0.694, "band_gap_with_spin_orbit_eV": 0.0, "states_at_fermi_level_with_spin_orbit_per_eV_per_atom": 0.4, "dimensions_of_bonding": 3, "is_polar": true, "nearest_neighbours_Å": {"Ir–Al": 2.37, "Pd–Al": 2.37, "Sr–Pd": 3.34}, "neighbours": {"Sr": "2 Pd at 3.34 Å, 2 Ir at 3.38 Å, 14 Al at 3.44 to 3.72 Å and 2 Sr at 4.11 Å", "Ir": "7 Al (1 at 2.37, 2 at 2.51 and 4 at 2.57 Å) and 2 Sr at 3.38 Å", "Pd": "7 Al (1 at 2.37, 2 at 2.52 and 4 at 2.62 Å) and 2 Sr at 3.34 Å", "Al1": "1 Ir at 2.37 Å, 1 Pd at 2.37 Å (Ir–Al–Pd 180°), 8 Al (4 at 2.94 and 4 at 2.96 Å) and 2 Sr at 3.66 Å", "Al2": "1 Pd at 2.52 Å, 2 Ir at 2.57 Å, 6 Al at 2.71 to 3.21 Å and 3 Sr (2 at 3.49 and 1 at 3.67 Å)", "Al3": "1 Ir at 2.51 Å, 2 Pd at 2.62 Å, 6 Al at 2.81 to 3.21 Å and 3 Sr (2 at 3.44 and 1 at 3.72 Å)"}, "lowest_mixture_of_other_formulas": [{"formula": "Sr2Ir3Al9", "space_group": "Cmcm", "share_of_atoms": 0.583, "formation_energy_eV_per_atom": -0.737, "structure_is_by_analogy": true}, {"formula": "SrPd2Al5", "space_group": "Immm", "share_of_atoms": 0.333, "formation_energy_eV_per_atom": -0.655, "structure_is_from": "OQMD"}, {"formula": "PdAl", "space_group": "P2_13", "share_of_atoms": 0.083, "formation_energy_eV_per_atom": -0.926, "structure_is_from": "the Materials Project"}], "energy_above_that_mixture_meV_per_atom": 27}, "notes_on_the_results": {"notes": ["No moments survive from a start with parallel spins."]}, "run_times": {"relaxation_and_ground_state": ["The learned potential PET-MAD, first guess at the structure, which DFT may not use (8 atoms): 12 s on 4 vCPUs (AMD EPYC).", "r²SCAN single point, 4 runs (8 atoms): from 16 s (288 k-points, light settings) to 40 s (576 k-points) on 4 vCPUs (Intel Xeon), summing to 1.8 min.", "r²SCAN relaxation (8 atoms, 288 k-points, 5 steps): 17 s on 16 vCPUs (Intel Xeon).", "r²SCAN single point with band energies (8 atoms, 288 k-points, bands at 244 k-points): 23 s on 16 vCPUs (Intel Xeon).", "r²SCAN single point with density of states (8 atoms, 135 k-points, 1,080-point k-mesh for the density of states): 33 s on 4 vCPUs (Intel Xeon).", "r²SCAN+SOC single point with density of states (8 atoms, 135 k-points, 1,080-point k-mesh for the density of states): 19 s on 16 vCPUs (AMD EPYC).", "Together these used 26 vCPU-minutes."]}}